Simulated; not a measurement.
{"material": "amorphous Si₃N₄ on GaN", "family": "amorphous insulators on GaN and silicon carbide", "design": {"channel": "GaN", "host": "Si", "guest": null, "share": 0.4, "nitrogen": 1}, "what": "one cell of amorphous Si₃N₄", "formula": "N76Si57", "method": "Quenched from the melt with the learned potential PET-MAD, which also gave the vibrations, and relaxed with its cell in r²SCAN (our DFT code). The gap with vibrations is from one snapshot, so its difference from the gap at rest is noisy. A gap is at Γ. It passes over one filled level for every 20 anions, and up to as many empty ones that are spread over fewer than ten atoms. The optical permittivity is from r²SCAN in VASP.", "check_against_measurements": {"summary": "Barriers for holes were compared with 18 photoemission values from three groups, mostly of simple oxides on GaN. A change of insulator within one group's values was 0.63 eV off, against 1.03 eV for predicting no change, but among the metal oxides alone it was hardly better than predicting no change. Barriers for electrons failed the same check (1.6 eV off, no better than no change), and oxynitrides, the interface's own dipole and the other properties are unchecked.", "properties": {"barrier for holes": {"bar": "missed, with an error in a change of 0.63 eV, where 0.5 was allowed and predicting no change gives 1.03", "least_change_taken_as_resolved": "0.65 eV"}}, "failed": {"barrier for electrons": "an error in a change of 1.63 eV, against a bar of 0.50 and 1.60 for predicting no change"}}, "known_limit": "Against 12 measured cases on GaN and SiC, ten of this method's conduction edges were within about 0.8 eV, as often high as low. MgO's was about 3 eV too low, and that of an oxide of Al and Ti 1.5 eV too high. So a change in the barrier for electrons between insulators was no better than predicting none.", "caveats": ["By our own rule, a cell is partly crystallised if its cations' strongest Bragg peak is over half a perfect crystal's. Glassy ones have 0.15 to 0.4 of it, and some lie between.", "The hybrid's gaps of these glasses can miss those of real films by about 2 eV either way. Silica's is 9.9 eV against a measured 8.9 (Afanas'ev and Stesmans, 2000), and MgO's barriers on GaN are 2.3 eV for holes and 0.1 for electrons, against a measured 1.2 and 2.8 (Supardan and colleagues, 2019)."], "quench_ps": 13.8, "partly_crystallised": false, "density_g_cm3": 2.719, "optical_permittivity_zz": 3.851, "gap_ev": {"r2scan": 3.299, "hse06": 4.178, "dielectric_dependent_pbe0": 5.018, "dielectric_dependent_pbe0_with_vibrations": 4.999}, "cations": {"Si": {"anions_around": 3.912, "median_bond_angstrom": 1.738}}, "largest_force_left_ev_angstrom": 0.02, "structure_from_learned_potential": {"lattice_angstrom": [[11.775, 0.0, 0.0], [0.0, 11.775, 0.0], [0.0, 0.0, 11.775]], "sites_fractional": [["Si", 0.8891, 0.3145, 0.2166], ["N", 0.2358, 0.6586, 0.6452], ["Si", 0.7828, 0.3059, 0.6209], ["Si", 0.871, 0.6481, 0.2183], ["N", 0.0824, 0.1477, 0.4217], ["Si", 0.8152, 0.4962, 0.7948], ["Si", 0.1814, 0.7783, 0.6939], ["N", 0.285, 0.2944, 0.4614], ["N", 0.0769, 0.7499, 0.4409], ["N", 0.8831, 0.859, 0.5685], ["N", 0.9121, 0.0198, 0.97], ["Si", 0.273, 0.8532, 0.2731], ["Si", 0.2365, 0.6803, 0.1356], ["N", 0.6777, 0.9698, 0.9497], ["N", 0.0671, 0.3785, 0.9448], ["N", 0.9265, 0.5856, 0.1018], ["Si", 0.6851, 0.7281, 0.092], ["Si", 0.0521, 0.4936, 0.8595], ["N", 0.5264, 0.7332, 0.3269], ["N", 0.9243, 0.6079, 0.5226], ["N", 0.2114, 0.8325, 0.8308], ["Si", 0.0343, 0.5184, 0.1734], ["Si", 0.4327, 0.3461, 0.0338], ["N", 0.1587, 0.5078, 0.4343], ["N", 0.0226, 0.0069, 0.7029], ["Si", 0.0445, 0.749, 0.2918], ["Si", 0.5187, 0.0718, 0.2737], ["Si", 0.5774, 0.0508, 0.4649], ["N", 0.8726, 0.3887, 0.7056], ["Si", 0.3265, 0.2451, 0.226], ["Si", 0.1528, 0.0799, 0.3223], ["Si", 0.6116, 0.3903, 0.9423], ["Si", 0.2968, 0.5592, 0.9335], ["N", 0.4325, 0.1928, 0.3058], ["Si", 0.1225, 0.2605, 0.8742], ["N", 0.8744, 0.2229, 0.3364], ["N", 0.6842, 0.995, 0.5559], ["N", 0.2036, 0.8937, 0.6002], ["N", 0.1627, 0.5895, 0.8686], ["N", 0.3537, 0.6253, 0.2062], ["Si", 0.5324, 0.2551, 0.6155], ["N", 0.8098, 0.0733, 0.767], ["N", 0.7681, 0.6136, 0.7109], ["N", 0.2583, 0.2702, 0.8281], ["N", 0.5475, 0.7108, 0.0793], ["N", 0.6652, 0.2256, 0.6649], ["N", 0.7686, 0.7023, 0.9629], ["N", 0.7434, 0.416, 0.5339], ["Si", 0.9437, 0.8801, 0.7044], ["Si", 0.5781, 0.8746, 0.6575], ["N", 0.0226, 0.7513, 0.9702], ["N", 0.7192, 0.8647, 0.154], ["Si", 0.6879, 0.0799, 0.6877], ["Si", 0.572, 0.9204, 0.8622], ["Si", 0.4332, 0.2515, 0.4407], ["N", 0.3786, 0.8495, 0.176], ["Si", 0.4642, 0.8278, 0.423], ["Si", 0.971, 0.7437, 0.5554], ["Si", 0.621, 0.449, 0.4474], ["N", 0.995, 0.5983, 0.2976], ["N", 0.2845, 0.0046, 0.0229], ["Si", 0.0426, 0.2986, 0.0641], ["N", 0.7595, 0.0895, 0.1548], ["Si", 0.8699, 0.1072, 0.0644], ["N", 0.2136, 0.1469, 0.2145], ["N", 0.4871, 0.145, 0.5286], ["Si", 0.415, 0.9447, 0.0701], ["Si", 0.9366, 0.1263, 0.711], ["N", 0.6403, 0.1183, 0.3467], ["N", 0.028, 0.2293, 0.7641], ["N", 0.616, 0.7998, 0.7815], ["Si", 0.779, 0.5632, 0.5651], ["Si", 0.8131, 0.9736, 0.882], ["N", 0.1011, 0.4526, 0.7245], ["Si", 0.1651, 0.2293, 0.5159], ["Si", 0.1504, 0.7327, 0.9227], ["N", 0.4838, 0.3385, 0.8993], ["N", 0.2982, 0.3864, 0.2615], ["N", 0.5042, 0.8207, 0.5576], ["N", 0.4946, 0.9679, 0.3766], ["N", 0.0267, 0.3756, 0.1924], ["N", 0.3555, 0.2347, 0.0854], ["Si", 0.6605, 0.6889, 0.3573], ["Si", 0.3012, 0.9416, 0.883], ["N", 0.5269, 0.0248, 0.1336], ["Si", 0.3764, 0.3565, 0.8041], ["N", 0.2768, 0.0371, 0.7775], ["Si", 0.6677, 0.9865, 0.0962], ["Si", 0.648, 0.4142, 0.2042], ["N", 0.7837, 0.4004, 0.2006], ["Si", 0.7777, 0.111, 0.303], ["Si", 0.2998, 0.4976, 0.1688], ["N", 0.7288, 0.6501, 0.2242], ["N", 0.8366, 0.9877, 0.3554], ["Si", 0.0431, 0.5834, 0.4369], ["N", 0.5723, 0.4442, 0.3139], ["N", 0.8413, 0.8516, 0.8029], ["Si", 0.7452, 0.7341, 0.8115], ["Si", 0.9558, 0.2188, 0.4607], ["N", 0.1628, 0.7759, 0.2148], ["Si", 0.0121, 0.3512, 0.675], ["Si", 0.2425, 0.1352, 0.0644], ["Si", 0.7858, 0.9147, 0.478], ["N", 0.6708, 0.594, 0.4677], ["N", 0.7128, 0.438, 0.8714], ["N", 0.0471, 0.3155, 0.5351], ["N", 0.9189, 0.7892, 0.2414], ["Si", 0.216, 0.5492, 0.7273], ["N", 0.9254, 0.555, 0.8701], ["N", 0.4156, 0.2635, 0.6987], ["Si", 0.9145, 0.6599, 0.9745], ["N", 0.5727, 0.0029, 0.7388], ["N", 0.1848, 0.9484, 0.3497], ["N", 0.5715, 0.3787, 0.0831], ["N", 0.3382, 0.4969, 0.8005], ["N", 0.2767, 0.6962, 0.9987], ["Si", 0.242, 0.4118, 0.3911], ["N", 0.3195, 0.8, 0.4013], ["N", 0.3433, 0.462, 0.0347], ["N", 0.1255, 0.189, 0.0037], ["Si", 0.3036, 0.1727, 0.7283], ["N", 0.1669, 0.5513, 0.1418], ["N", 0.7378, 0.8076, 0.3935], ["Si", 0.1698, 0.0146, 0.6739], ["N", 0.4428, 0.9126, 0.9277], ["Si", 0.201, 0.8469, 0.4669], ["N", 0.5181, 0.3559, 0.5084], ["N", 0.0335, 0.7671, 0.6843], ["Si", 0.4662, 0.7197, 0.1933], ["Si", 0.8014, 0.8672, 0.2744], ["N", 0.9193, 0.2325, 0.0964], ["N", 0.8753, 0.1874, 0.5814], ["N", 0.2119, 0.1429, 0.6168]]}, "structure_after_r2scan": {"lattice_angstrom": [[11.682, -0.146, -0.012], [-0.146, 11.788, -0.078], [-0.012, -0.078, 11.823]], "sites_fractional": [["Si", 0.8898, 0.3141, 0.2185], ["N", 0.2359, 0.6607, 0.6465], ["Si", 0.7839, 0.3049, 0.6188], ["Si", 0.867, 0.643, 0.2177], ["N", 0.0821, 0.1446, 0.4223], ["Si", 0.8177, 0.4962, 0.7916], ["Si", 0.1811, 0.7797, 0.6936], ["N", 0.2858, 0.2957, 0.4597], ["N", 0.0764, 0.7494, 0.4407], ["N", 0.881, 0.8566, 0.5677], ["N", 0.9134, 0.0229, 0.9692], ["Si", 0.2728, 0.8527, 0.2741], ["Si", 0.2341, 0.6811, 0.1342], ["N", 0.6784, 0.9683, 0.9506], ["N", 0.0665, 0.3807, 0.9444], ["N", 0.9239, 0.5837, 0.1005], ["Si", 0.6835, 0.7267, 0.0905], ["Si", 0.0537, 0.4947, 0.8596], ["N", 0.5252, 0.7317, 0.3261], ["N", 0.924, 0.6058, 0.5212], ["N", 0.2112, 0.8344, 0.8304], ["Si", 0.0311, 0.518, 0.172], ["Si", 0.4332, 0.3508, 0.0352], ["N", 0.1593, 0.509, 0.431], ["N", 0.0221, 0.0075, 0.7015], ["Si", 0.0426, 0.7474, 0.2919], ["Si", 0.5188, 0.0701, 0.275], ["Si", 0.5759, 0.0492, 0.4665], ["N", 0.8749, 0.3895, 0.703], ["Si", 0.3275, 0.2456, 0.2264], ["Si", 0.1508, 0.0775, 0.3213], ["Si", 0.6143, 0.3942, 0.9433], ["Si", 0.3007, 0.5635, 0.9355], ["N", 0.4308, 0.1893, 0.3063], ["Si", 0.122, 0.2632, 0.8741], ["N", 0.8775, 0.222, 0.3359], ["N", 0.6826, 0.9921, 0.5565], ["N", 0.2056, 0.8949, 0.6006], ["N", 0.1656, 0.5924, 0.8691], ["N", 0.3505, 0.6278, 0.2059], ["Si", 0.5328, 0.2533, 0.6156], ["N", 0.809, 0.0731, 0.7673], ["N", 0.7681, 0.6117, 0.7106], ["N", 0.2582, 0.2747, 0.827], ["N", 0.5442, 0.7117, 0.0771], ["N", 0.666, 0.2234, 0.6634], ["N", 0.7679, 0.7008, 0.9625], ["N", 0.7438, 0.4141, 0.533], ["Si", 0.9427, 0.8793, 0.7035], ["Si", 0.5778, 0.8731, 0.6571], ["N", 0.0261, 0.7514, 0.9757], ["N", 0.7195, 0.8627, 0.1534], ["Si", 0.6867, 0.079, 0.688], ["Si", 0.571, 0.9189, 0.8624], ["Si", 0.433, 0.2486, 0.4407], ["N", 0.3782, 0.8518, 0.1766], ["Si", 0.4638, 0.8254, 0.4224], ["Si", 0.9696, 0.743, 0.5539], ["Si", 0.6209, 0.4456, 0.4478], ["N", 0.9922, 0.5961, 0.2969], ["N", 0.2839, 0.0069, 0.0222], ["Si", 0.0411, 0.3014, 0.0629], ["N", 0.7614, 0.0861, 0.1572], ["Si", 0.8685, 0.1081, 0.064], ["N", 0.2119, 0.146, 0.214], ["N", 0.4842, 0.1424, 0.5293], ["Si", 0.4133, 0.9459, 0.07], ["Si", 0.9364, 0.1257, 0.71], ["N", 0.6414, 0.1182, 0.3498], ["N", 0.0275, 0.2308, 0.7635], ["N", 0.6151, 0.799, 0.7802], ["Si", 0.7791, 0.5614, 0.5643], ["Si", 0.8135, 0.9743, 0.8812], ["N", 0.1042, 0.4532, 0.7257], ["Si", 0.1666, 0.2282, 0.5161], ["Si", 0.1529, 0.7348, 0.924], ["N", 0.4844, 0.3442, 0.9013], ["N", 0.298, 0.3872, 0.2602], ["N", 0.5038, 0.8179, 0.5563], ["N", 0.4944, 0.9652, 0.3759], ["N", 0.0279, 0.3758, 0.1924], ["N", 0.3568, 0.237, 0.0862], ["Si", 0.6579, 0.6854, 0.3571], ["Si", 0.3004, 0.9454, 0.8826], ["N", 0.5283, 0.0246, 0.1342], ["Si", 0.3781, 0.3615, 0.805], ["N", 0.2768, 0.0408, 0.7786], ["Si", 0.6678, 0.983, 0.0969], ["Si", 0.6508, 0.4167, 0.2072], ["N", 0.7876, 0.4032, 0.2108], ["Si", 0.7787, 0.1092, 0.3043], ["Si", 0.2969, 0.4987, 0.1685], ["N", 0.7234, 0.6462, 0.2221], ["N", 0.8361, 0.9869, 0.3564], ["Si", 0.043, 0.5825, 0.4352], ["N", 0.5705, 0.4387, 0.3154], ["N", 0.8412, 0.8516, 0.8032], ["Si", 0.7435, 0.7328, 0.8117], ["Si", 0.9578, 0.2165, 0.4607], ["N", 0.161, 0.7749, 0.215], ["Si", 0.0144, 0.3509, 0.6748], ["Si", 0.2404, 0.1369, 0.0648], ["Si", 0.7848, 0.9129, 0.4776], ["N", 0.6709, 0.5907, 0.4665], ["N", 0.7163, 0.4337, 0.8676], ["N", 0.0499, 0.3142, 0.536], ["N", 0.9166, 0.7853, 0.2427], ["Si", 0.2188, 0.5527, 0.7299], ["N", 0.9281, 0.5575, 0.8677], ["N", 0.4186, 0.2665, 0.7015], ["Si", 0.9154, 0.6599, 0.975], ["N", 0.5714, 0.0005, 0.7397], ["N", 0.1872, 0.9484, 0.3514], ["N", 0.5761, 0.3841, 0.0836], ["N", 0.3415, 0.5016, 0.8023], ["N", 0.2789, 0.7004, 0.9999], ["Si", 0.2428, 0.4126, 0.3903], ["N", 0.3183, 0.7987, 0.4009], ["N", 0.3442, 0.465, 0.0352], ["N", 0.1252, 0.1938, 0.004], ["Si", 0.3042, 0.1761, 0.7293], ["N", 0.1645, 0.5508, 0.1388], ["N", 0.737, 0.805, 0.3923], ["Si", 0.1702, 0.0156, 0.6735], ["N", 0.4409, 0.9137, 0.9278], ["Si", 0.202, 0.8475, 0.4675], ["N", 0.5196, 0.3526, 0.5094], ["N", 0.0322, 0.7679, 0.6824], ["Si", 0.4646, 0.7221, 0.1923], ["Si", 0.8011, 0.8651, 0.2742], ["N", 0.9143, 0.2363, 0.0936], ["N", 0.8752, 0.1858, 0.5805], ["N", 0.2135, 0.1437, 0.6169]]}, "run_times": ["r²SCAN and HSE06 on the channel's crystal in our DFT code (4 atoms): 11 s on 16 vCPUs (Intel Xeon).", "melt, quench and vibrations of the glass with PET-MAD, 6 runs (133 atoms): 1,193 to 2,616 s each on 4 vCPUs (AMD EPYC, Intel Xeon).", "r²SCAN relaxation of the glass in our DFT code, 4 runs (133 atoms): 79 to 290 s each on 16 vCPUs (AMD EPYC, Intel Xeon).", "levels of the glass in our DFT code, once with HSE06 and twice with dielectric-dependent PBE0, 4 runs (133 atoms): 159 to 554 s each on 16 vCPUs (AMD EPYC).", "r²SCAN relaxation of the glass in our DFT code, with no result, 2 runs: 426 to 489 s each on 16 vCPUs (AMD EPYC, Intel Xeon).", "melt and quench of the insulator on the channel with PET-MAD, 10 runs (314 atoms): 800 to 1,929 s each on 16 vCPUs (AMD EPYC, Intel Xeon).", "r²SCAN relaxation of the stack in our DFT code, 10 runs (404 atoms): 319 to 2,938 s each on 16 vCPUs (AMD EPYC, Intel Xeon)."]}